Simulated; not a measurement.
{"guest": "N", "face": "C54-TiSi₂(111)", "about": "N in place of Si, from the face inwards. That bears on whether it gathers at the face of a growing film of TiSi2, or is buried in it. The face was cut from the crystal with a = 4.81, b = 8.27, c = 8.54 Å, with Si outermost.", "method": "Plane-wave PAW DFT in VASP 6.6.1, with its usual datasets at 450 eV. rev-vdW-DF2 made the structures, from the proposals of the learned potential PET-MAD. RPBE, BEEF-vdW and r²SCAN+rVV10 are single points on those, with all lengths scaled to each one's own lattice. The face is an ideal one, in a small cell with no other defect, and energies are electronic unless they say otherwise. The slab is Ti18Si36, 10.6 Å thick with its lowest 15 atoms held, in a cell of 0.68 nm² by 24.4 Å. Its k-mesh is 3×2 shifted for structures and 5×4 shifted for energies, which are extrapolated from a Gaussian smearing of 0.2 eV, and have a dipole correction. The slab's runs have no spin, and each state was tested for a magnet from one start in rev-vdW-DF2. As the clean slab relaxed, an atom moved by 1.07 Å from the ideal cut. Against rev-vdW-DF2's, lengths are +0.7% in RPBE, -0.1% in BEEF-vdW, -0.4% in r²SCAN+rVV10. The guest is counted from NH3 less 3/2 H2, in the gas, and the atom that it replaces from solid Si, which needn't be in equilibrium with this compound.", "search": "One Si atom was replaced in each of 4 of its planes. At each site, PET-MAD relaxed 32 starts up to 1.5 Å off the site, and DFT the lowest one or two that stayed within 2.4 Å of it and left the other atoms on theirs. Any structure in which whole planes of the film had slid was set aside, even if lower, since these values are for the unfaulted film. The guest may be lower between the atoms, on top of the face, or where a neighbour has filled the site, none of which is sought here, and nor is any barrier.", "known_errors": ["Our check against measurements, mostly quoted ones, had only lone atoms in pure metals, with no halogen and only two on a lattice site. It added the interstitials' zero-point energies. For the deepest H's energy against the enthalpy of solution in the bulk, in 14 cases (H), rev-vdW-DF2 was off by a mean 0.11 eV (24% of their mean size), and by 21% in the changes between them, which met our mark. The first figure is 42% in RPBE, 52% in BEEF-vdW and 23% in r²SCAN+rVV10. For the face's state against the deepest, beside the enthalpy of segregation, in 15 cases (C, S, Si and H), rev-vdW-DF2 was off by a mean 0.29 eV (23% of their mean size), and by 56% in the changes between them, which missed our mark. The first figure is 25% in RPBE, 25% in BEEF-vdW and 30% in r²SCAN+rVV10. Those on a lattice site were off by 0.70 eV (50%) and 0.75 eV (79%), against measurements that we had marked beforehand as weak.", "In random samples, the differences between a case's states and tops moved by a mean 0.01 eV (1% of their mean size) and at most 0.10 eV, in 174 cases, with two more k-points each way in rev-vdW-DF2. Lone atoms' formation energies then moved by a mean 0.01 eV (1% of their mean size) and at most 0.14 eV, in 171 cases. The Bader charges' grid wasn't tested.", "Our DFT code, a second code with its own datasets, differed on the energies between states and tops by a mean 0.02 eV (1% of their mean size) and at most 0.14 eV, in 122 cases, and in r²SCAN+rVV10 by a mean 0.02 eV (1% of their mean size) and at most 0.15 eV, in 122 cases. It didn't repeat the formation energies.", "On lattice sites, a larger slab moved those differences in rev-vdW-DF2 by a mean 0.11 eV (13% of their mean size) and at most 0.53 eV, in 18 cases, and the formation energies by a mean 0.09 eV (5% of their mean size) and at most 0.59 eV, in 20 cases.", "Between the atoms, a larger slab moved those differences in rev-vdW-DF2 by a mean 0.08 eV (4% of their mean size) and at most 0.37 eV, in 9 cases, and the formation energies by a mean 0.05 eV (4% of their mean size) and at most 0.20 eV, in 9 cases.", "With three times the starts, on the same potential, 1 of 119 states and 1 of 15 tops were new or over 0.05 eV lower."], "sites": [{"site_under_the_outermost_atoms_Å": 0.0, "the_guest_lies": "beside or over the vacancy, rather than in it", "formation_energy_eV": {"rev-vdW-DF2": 0.36, "RPBE": 0.77, "BEEF-vdW": 0.54, "r²SCAN+rVV10": 0.48, "range": "0.41 eV, 76% of their mean size", "signs": "agree"}, "energy_over_that_at_4.4_Å_eV": {"rev-vdW-DF2": -2.05, "RPBE": -2.1, "BEEF-vdW": -2.16, "r²SCAN+rVV10": -2.13, "range": "0.11 eV, 5% of their mean size", "signs": "agree"}, "in_rev-vdW-DF2": {"move_off_the_site_Å": 1.06, "height_over_the_clean_face's_outermost_atoms_Å": -0.83, "nearest_neighbours_Å": {"Si": [1.81], "Ti": [1.96, 2.06, 2.14]}, "bader_charge_e": -1.74, "largest_move_of_a_film_atom_Å": 0.33, "it_and_its_neighbours_Å": "N 0.00 0.00 -0.83; Si 0.61 0.95 -2.24; Ti -1.13 -1.34 -1.73; Ti 1.76 -1.05 -0.94; Ti -1.52 1.51 -0.92"}}, {"site_under_the_outermost_atoms_Å": 0.6, "the_guest_lies": "beside or over the vacancy, rather than in it", "formation_energy_eV": {"rev-vdW-DF2": 0.67, "RPBE": 1.02, "BEEF-vdW": 0.78, "r²SCAN+rVV10": 0.74, "range": "0.35 eV, 44% of their mean size", "signs": "agree"}, "energy_over_that_at_4.4_Å_eV": {"rev-vdW-DF2": -1.74, "RPBE": -1.85, "BEEF-vdW": -1.92, "r²SCAN+rVV10": -1.87, "range": "0.18 eV, 10% of their mean size", "signs": "agree"}, "in_rev-vdW-DF2": {"move_off_the_site_Å": 1.16, "height_over_the_clean_face's_outermost_atoms_Å": -0.35, "nearest_neighbours_Å": {"Si": [1.75], "Ti": [1.88, 2.06]}, "bader_charge_e": -1.62, "largest_move_of_a_film_atom_Å": 0.91, "it_and_its_neighbours_Å": "N 0.00 0.00 -0.35; Si -0.89 -1.48 -0.03; Ti 0.45 1.73 -0.91; Ti 1.13 -1.04 -1.72"}}, {"site_under_the_outermost_atoms_Å": 3.1, "the_guest_lies": "beside or over the vacancy, rather than in it", "formation_energy_eV": {"rev-vdW-DF2": 2.15, "RPBE": 2.68, "BEEF-vdW": 2.46, "r²SCAN+rVV10": 2.38, "range": "0.53 eV, 22% of their mean size", "signs": "agree"}, "energy_over_that_at_4.4_Å_eV": {"rev-vdW-DF2": -0.26, "RPBE": -0.18, "BEEF-vdW": -0.24, "r²SCAN+rVV10": -0.23, "range": "0.08 eV, 35% of their mean size", "signs": "agree"}, "in_rev-vdW-DF2": {"move_off_the_site_Å": 1.0, "height_over_the_clean_face's_outermost_atoms_Å": -3.66, "nearest_neighbours_Å": {"Si": [1.92], "Ti": [1.98, 2.06, 2.2, 2.24]}, "bader_charge_e": -1.69, "largest_move_of_a_film_atom_Å": 1.24, "it_and_its_neighbours_Å": "N 0.00 0.00 -3.66; Si 1.69 -0.55 -4.38; Ti -0.77 -1.50 -4.70; Ti -0.11 1.40 -2.16; Ti 0.14 1.35 -5.39; Ti 0.71 -1.33 -2.00"}}, {"site_under_the_outermost_atoms_Å": 4.4, "the_guest_lies": "beside or over the vacancy, rather than in it", "formation_energy_eV": {"rev-vdW-DF2": 2.41, "RPBE": 2.86, "BEEF-vdW": 2.7, "r²SCAN+rVV10": 2.61, "range": "0.45 eV, 17% of their mean size", "signs": "agree"}, "in_rev-vdW-DF2": {"move_off_the_site_Å": 1.2, "height_over_the_clean_face's_outermost_atoms_Å": -5.28, "nearest_neighbours_Å": {"Si": [1.81], "Ti": [1.92, 2.21, 2.26]}, "bader_charge_e": -1.67, "largest_move_of_a_film_atom_Å": 0.19, "it_and_its_neighbours_Å": "N 0.00 0.00 -5.28; Si 0.19 0.41 -7.03; Ti 1.10 1.44 -4.64; Ti 1.62 -1.46 -5.59; Ti -1.85 1.26 -5.54"}}], "doubts": ["Some of these results are doubtful; see the notes after them."], "notes_on_the_results": {"doubts": ["The state at 0.6 Å isn't the lowest that was found. A structure with one of the film's atoms moved by over 1.5 Å lies 0.42 eV lower, in rev-vdW-DF2 on the structures' mesh, and such structures weren't sought for themselves.", "The state at 3.1 Å has one of the film's atoms 1.2 Å off its site, so its energy includes that rearrangement.", "The state at 4.4 Å isn't the lowest that was found. A structure with one of the film's atoms moved by over 1.5 Å lies 0.63 eV lower, in rev-vdW-DF2 on the structures' mesh, and such structures weren't sought for themselves."]}, "run_times": ["rev-vdW-DF2 single points on a crystal at several volumes in VASP, 2 runs (2 to 6 atoms): 395 to 784 s each on 16 vCPUs (AMD EPYC).", "RPBE single points on a crystal at several volumes in VASP, 2 runs (2 to 6 atoms): 23 to 281 s each on 16 vCPUs (AMD EPYC).", "BEEF-vdW single points on a crystal at several volumes in VASP, 2 runs (2 to 6 atoms): 395 to 917 s each on 16 vCPUs (AMD EPYC).", "r²SCAN+rVV10 single points on a crystal at several volumes in VASP, 2 runs (2 to 6 atoms): 367 to 1,004 s each on 16 vCPUs (AMD EPYC).", "a search with the learned potential PET-MAD, 5 runs (54 atoms): 40 to 77 s each on 16 vCPUs (AMD EPYC, Intel Xeon).", "rev-vdW-DF2 relaxation of a slab in VASP, with the learned potential PET-MAD choosing the steps, 12 runs (54 atoms): 386 to 732 s each on 16 vCPUs (AMD EPYC, Intel Xeon).", "rev-vdW-DF2 single point on a slab in VASP, with Bader's charges by critic2, 6 runs (54 atoms): 620 to 899 s each on 16 vCPUs (AMD EPYC, Intel Xeon).", "RPBE, BEEF-vdW and r²SCAN+rVV10 single points on a slab in VASP, 5 runs (54 atoms): 1,650 to 3,735 s each on 16 vCPUs (AMD EPYC).", "rev-vdW-DF2 test for spin in VASP, 5 runs (54 atoms): 817 to 1,153 s each on 16 vCPUs (AMD EPYC, Intel Xeon).", "rev-vdW-DF2 relaxation of a molecule, and its single points in four functionals, in VASP, 2 runs (2 to 4 atoms): 132 to 197 s each on 16 vCPUs (AMD EPYC, Intel Xeon)."]}